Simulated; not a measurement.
{"formula": "YRuH5", "space_group": "Immm", "property": "band gap", "method": {"name": "HSE06, without phonons or spin–orbit coupling, but for the values that name the coupling", "program": "dft", "known_error": "In our tests on 13 compounds of Ru, Rh or Os without moments, to which it gave under 2.3 eV, HSE06's gap was always wider than the measured one, by 0.35 eV on average."}, "notes": ["HSE06's band edges were sought on its k-mesh, at points where the ground state's bands lie at or near their edges, and where its own levels pointed to a narrower gap. So a place that symmetry doesn't fix is usually taken from those bands, and is only rough.", "Coordinates of k are in the reciprocal axes of the conventional cell."], "values": {"band_gap_eV": 1.19, "gap_type": "indirect", "valence_top_at": "Γ", "conduction_bottom_at": "zone-boundary point k = (0.5, 0.5, 0)", "least_direct_gap_eV": 2.48, "least_direct_gap_at": "near k = (0.52, 0.01, 0.02)", "band_gap_with_spin_orbit_eV": 1.19}, "structure": {"cell": {"a": 3.552, "b": 4.881, "c": 6.956}, "sites": [["Y", "2a", 0, 0, 0], ["Ru", "2c", 0.5, 0.5, 0], ["H", "2d", 0.5, 0, 0.5], ["H", "8l", 0, 0.2559, 0.3383]], "relaxed_in": "r²SCAN", "starting_structure": "a calculated one from the Alexandria database"}, "ground_state": {"method": "r²SCAN", "program": "dft", "energy_above_hull_meV_per_atom": 41, "band_gap_eV": 0.4, "magnetic_order": "none"}, "notes_on_the_results": {"notes": ["Spin–orbit coupling doesn't change the gap in r²SCAN on this structure, and so is taken not to change HSE06's."]}, "run_times": {"this_property": ["HSE06 single point with band energies (7 atoms, 360 k-points, bands at 2 k-points): 15 s on 16 vCPUs (Intel Xeon).", "r²SCAN+SOC single point with band energies (7 atoms, 256 k-points, with a search for the band edges over many further k-points): 7 s on 16 vCPUs (Intel Xeon).", "Together these used 5.9 vCPU-minutes.", "Of these, the runs added for a study of the band edges with spin–orbit coupling (methods run: r²SCAN+SOC) used 1.9 vCPU-minutes.", "A calculation may also rest on runs that weren't added for it."]}}